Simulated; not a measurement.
{"formula": "Li4Ba3As4", "space_group": "Immm", "property": "band gap", "method": {"name": "HSE06, without phonons or spin–orbit coupling, but for the values that name the coupling", "program": "dft"}, "notes": ["HSE06's band edges were sought on its k-mesh, at points where the ground state's bands lie at or near their edges, and where its own levels pointed to a narrower gap. So a place that symmetry doesn't fix is usually taken from those bands, and is only rough.", "The change that spin–orbit coupling makes to the gap is from HSE06 made self-consistent with it.", "Coordinates of k are in the reciprocal axes of the conventional cell."], "values": {"band_gap_eV": 0.53, "gap_type": "indirect", "valence_top_at": "zone-boundary point k = (0, 0, 1)", "conduction_bottom_at": "near k = (0, 0.49, 0.02)", "least_direct_gap_eV": 0.67, "least_direct_gap_at": "near k = (0, 0.48, 0.02)", "band_gap_with_spin_orbit_eV": 0.53, "least_direct_gap_with_spin_orbit_eV": 0.63}, "structure": {"cell": {"a": 4.717, "b": 7.209, "c": 15.751}, "sites": [["Li", "8l", 0, 0.3051, 0.3216], ["Ba", "2a", 0, 0, 0], ["Ba", "4j", 0.5, 0, 0.3689], ["As", "4h", 0, 0.1724, 0.5], ["As", "4i", 0, 0, 0.2127]], "relaxed_in": "r²SCAN", "starting_structure": "a measured one from the Crystallography Open Database"}, "ground_state": {"method": "r²SCAN", "program": "dft", "energy_above_hull_meV_per_atom": 0, "band_gap_eV": 0.25, "magnetic_order": "none"}, "notes_on_the_results": {"on_the_method": {"known_error": "In our tests on 27 semiconductors to which it gave under 1 eV, HSE06 missed the measured gap by 0.2 eV on average."}}, "run_times": {"this_property": ["HSE06 single point with band energies, 6 runs (11 atoms): from 14 s (16 k-points, bands at 5 k-points) to 39 s (72 k-points, bands at 11 k-points) on 16 vCPUs (AMD EPYC), summing to 2.5 min.", "r²SCAN+SOC single point with band energies (11 atoms, 48 k-points, with a search for the band edges over many further k-points): 99 s on 16 vCPUs (AMD EPYC).", "HSE06+SOC single point with band energies, 3 runs (11 atoms, 16 k-points): from 72 s (bands at 1 k-point) to 2.6 min (bands at 12 k-points) on 16 vCPUs (AMD EPYC), summing to 6.2 min.", "Together these used 2.8 vCPU-hours."]}}